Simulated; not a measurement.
{"formula": "Li4Au2InAl", "space_group": "P-4m2", "property": "optical response and colour of a metal", "method": {"name": "r²SCAN", "program": "dft", "known_error": "In our tests on 21 metals, its reflectance near 633 nm missed the measured one by 4 percentage points in the median, but by 19 to 28 in copper, TiN and AuAl₂, and in an earlier test by 38 in VN."}, "notes": ["The spectrum is that of independent particles, without local fields or spin–orbit coupling. The free electrons' damping isn't calculated, but taken as 0.1 eV. The transitions between bands are smeared by 0.1 eV, and their lifetimes, which would smooth peaks and dips, are left out.", "A reflectance is a flat surface's at normal incidence, and the colour is that of its mirror reflection in daylight. They and ε are means over polarisations. The film is free-standing and has that mean ε, and the sunlight is AM1.5G. The sphere is far smaller than the wavelength, and a value for a range is a mean over photon energy.", "r²SCAN puts the filled d bands of Au too high, so any transitions from them begin too low, in a true metal by some tenths of an eV.", "The lowest plasmon is taken as the first energy at which ε₁ rises through zero with an ε₂ under 2, or under 5 if that zero is sharp. The strongest peak of energy loss can lie far higher."], "structure": {"cell": {"a": 4.423, "c": 6.479}, "sites": [["Li", "1a", 0, 0, 0], ["Li", "1c", 0.5, 0.5, 0.5], ["Li", "2g", 0, 0.5, 0.264], ["Au", "2g", 0, 0.5, 0.7242], ["In", "1b", 0.5, 0.5, 0], ["Al", "1d", 0, 0, 0.5]], "relaxed_in": "r²SCAN", "starting_structure": "a calculated one from the Open Quantum Materials Database"}, "values": {"unscreened_plasma_energy_of_free_electrons_eV": 7.25, "polarisation_of_plasmon_and_onset": "none, as they are those of the mean ε", "lowest_plasmon_eV": 3.12, "interband_onset_eV": null, "width_of_clear_window_above_plasmon_eV": 0.0, "reflectance_percent": {"450 nm": 67, "550 nm": 87, "633 nm": 90, "650 nm": 90}, "permittivity_at_633_nm": {"ε1": -15, "ε2": 3.4}, "interband_ε2": {"0.5 eV": 35, "0.75 eV": 39, "1 eV": 25, "1.25 eV": 11, "1.5 eV": 6.1, "2 eV": 2.5, "3 eV": 1.7, "5 eV": 6.7}, "plasmonic_quality_−ε1/ε2_at_633_nm": 4.4, "colour_CIELAB": {"L*": 94, "a*": -4, "b*": 15, "C*": 16}, "sunlight_absorbed_by_an_opaque_piece_percent": 17, "daylight_through_a_10_nm_film_percent": 59, "width_of_hyperbolic_range_eV": 0.0, "absorption_of_a_small_sphere_in_water_um2_per_um3": {"400 to 700 nm": 53, "700 to 1350 nm": 1.4}, "mean_interband_ε2_from_800_to_2500_nm": 23}, "ground_state": {"method": "r²SCAN", "program": "dft", "energy_above_hull_meV_per_atom": 0, "magnetic_order": "none"}, "notes_on_the_results": {"notes": ["The free electrons' plasma energy is 7.25 eV (7.3 across c and 7.2 along c). With the transitions between bands, the lowest plasmon lies at 3.12 eV, where the mean ε₁ rises through zero and ε₂, with the free electrons' part, is 1.9. By axis, the lowest plasmons are: 3.15 eV across c and 3.06 eV along c.", "Up to 8 eV, the mean ε₂ of the transitions between bands has a local peak of 9.4 at 4.2 eV. It is already over 1 at 0.3 eV, the lowest energy that is looked at, so no onset is given. It is over 1 at the plasmon, so no clear window, in which it would stay under 1, opens there.", "Between 0.5 and 5 eV, a small sphere of it in water absorbs with its most prominent peak at 2.74 eV, where its cross-section for each volume is 158 μm² per μm³ and ε is −3.2 + 1.7i for the polarisation that absorbs most. The sphere's plasmon needs ε₁ near −3.5 and a small ε₂.", "From 4.12 eV to 4.33 eV, ε₁ is negative for one polarisation and positive for another, and that is the widest of several such stretches. But to count as hyperbolic it has to be larger in size than ε₂ in both, and no such range is 0.05 eV wide. Within that stretch it comes nearest at 4.21 eV, where ε is 0.96 + 8.9i across c and −1.2 + 10i along c."]}, "run_times": {"this_property": ["r²SCAN single point with independent-particle optics (8 atoms, 490 k-points, 245-point k-mesh for the optics, 74 bands, k·p interpolation between the k-points): 68 s on 4 vCPUs (Intel Xeon)."]}}